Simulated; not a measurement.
{"formula": "Ti4Ir2Pt3", "space_group": "C2/m", "property": "orbital make-up of the electronic states", "method": {"name": "r²SCAN, with Löwdin's projections of the states", "program": "our DFT code", "known_error": "In our tests on 61 crystals, our DFT code and VASP agreed within 0.05 eV on a centre and 1 point on a share nine times in ten, but another choice of orbitals often changes a share by 10 to 60% of itself, and typically moves a centre by 0.1 eV, or by 0.3 for an early metal's d and 0.7 for a metal's p."}, "notes": ["Our DFT code projects the states on free atoms' orbitals, made orthogonal by Löwdin's method, and our own script averages over energy, so counts and shares are approximate.", "A shell's centre is the mean energy of the middle 80% of its filled states, over all its element's atoms, and its marks are the means around their 10% and 90% points. Its count includes its share of the bonds, so a formally empty shell has one too.", "Energies are from the Fermi level, and states are counted down to −12 eV, or −17 for Ti 3d. A shell may have gaps between its marks, so its centre is a mean and needn't be a level. Weight in a distant band can pull a mark far out, and the centre too.", "Densities of states are of both spins, and are converged to about 5%, except beside narrow peaks and in dips. Those at the Fermi level are averaged over about 0.1 eV, so beside a steep edge they take in its tail.", "The rest of the states lies in shells that aren't named, such as most elements' outer s, or in no orbital, as between the atoms. Most metals' empty p shells aren't projected on, so their neighbours' counts and shares take in part of that weight.", "These states are calculated without spin–orbit coupling, which would split Ir 5d and Pt 5d.", "The remaining notes are on the crystal's structure and ground state.", "r²SCAN can give a metal moments that are too large, or that the real one lacks, and can choose the wrong order."], "caution": "The crystal's structure or ground state is in some doubt; see the notes after the results.", "values": {"filled_shells": {"Ti 3d": {"electrons_per_atom": 2.8, "centre_eV": -2.48, "lower_mark_eV": -5.5, "upper_mark_eV": -0.3}, "Ir 5d": {"electrons_per_atom": 8.0, "centre_eV": -3.28, "lower_mark_eV": -5.5, "upper_mark_eV": -1.4}, "Pt 5d": {"electrons_per_atom": 8.9, "centre_eV": -4.11, "lower_mark_eV": -5.8, "upper_mark_eV": -1.8}}, "states_at_the_fermi_level_per_eV_per_atom": 0.62, "mean_states_per_eV_per_atom_in_ranges_from_the_fermi_level": {"−1.5 to 0 eV": 0.66, "−0.3 to 0 eV": 0.69, "0 to 0.3 eV": 0.8, "0 to 1.5 eV": 0.94}, "shares_at_the_fermi_level_percent": {"Ti 3d": 60, "Ir 5d": 14, "Pt 5d": 12, "the rest": 13}, "states_at_the_fermi_level_per_eV_per_atom_of_its_element": {"Ti 3d": 0.84, "Ir 5d": 0.4, "Pt 5d": 0.23}}, "structure": {"cell": {"a": 8.537, "b": 3.934, "c": 8.35, "beta": 103.66}, "sites": [["Ti", "4i", 0.0207, 0, 0.3357], ["Ti", "4i", 0.3327, 0, 0.1108], ["Ir", "4i", 0.3303, 0, 0.7839], ["Pt", "2a", 0, 0, 0], ["Pt", "4i", 0.3367, 0, 0.4356]], "relaxed_in": "r²SCAN", "starting_structure": "a calculated one from the Alexandria database"}, "ground_state": {"method": "r²SCAN", "program": "our DFT code", "energy_above_hull_meV_per_atom": 72, "magnetic_order": "ferromagnetic", "kind_of_order_is_decided_in_this_method": false}, "notes_on_the_results": {"notes": ["Within 1.5 eV of the Fermi level the density of states, per eV and atom and averaged over about 0.1 eV, is highest (1.32) at the upper end of that range. Within 1.5 eV of the Fermi level it is lowest (0.61) at −0.75 eV.", "The remaining notes are on the crystal's structure and ground state.", "The magnetic order is undecided, since the lowest states are too close to rank with confidence."]}, "run_times": {"this_property": ["Our DFT code, r²SCAN single point with density of states (9 atoms, 500 k-points, 2,888-point k-mesh for the density of states, spin-polarised): 2.1 min on 16 vCPUs (Intel Xeon)."]}}